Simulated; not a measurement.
{"material": "amorphous Hf₀.₉Er₀.₁O₁.₉₅ on GaN", "family": "amorphous insulators on GaN and silicon carbide", "design": {"channel": "GaN", "host": "Hf", "guest": "Er", "share": 0.1, "nitrogen": 0}, "what": "one periodic stack of amorphous Hf₀.₉Er₀.₁O₁.₉₅ and GaN(0001), with two interfaces", "formula": "Er4Ga120Hf32H18N120O79", "method": "Quenched from the melt with the learned potential PET-MAD, and partly relaxed in r²SCAN (our DFT code) with the channel's inner planes held. The barriers use this stack's line-up, HSE06 edges for the channel, and dielectric-dependent PBE0 edges for the vibrating glass. The channel is two mirrored halves, whose backs are capped with hydrogen and face each other across a gap.", "check_against_measurements": {"summary": "Barriers for holes were compared with 18 photoemission values from three groups, mostly of simple oxides on GaN. A change of insulator within one group's values was 0.63 eV off, against 1.03 eV for predicting no change, but among the metal oxides alone it was hardly better than predicting no change. Barriers for electrons failed the same check (1.6 eV off, no better than no change), and oxynitrides, the interface's own dipole and the other properties are unchecked.", "properties": {"barrier for holes": {"bar": "missed, with an error in a change of 0.63 eV, where 0.5 was allowed and predicting no change gives 1.03", "least_change_taken_as_resolved": "0.65 eV"}}, "failed": {"barrier for electrons": "an error in a change of 1.63 eV, against a bar of 0.50 and 1.60 for predicting no change"}}, "known_limit": "Against 12 measured cases on GaN and SiC, ten of this method's conduction edges were within about 0.8 eV, as often high as low. MgO's was about 3 eV too low, and that of an oxide of Al and Ti 1.5 eV too high. So a change in the barrier for electrons between insulators was no better than predicting none. Where our DFT code holds a lanthanide's 4f shell in the core, it uses pslibrary's PAW files with an added f projector. That projector was set by agreement with VASP, so a repeat in VASP isn't wholly independent.", "caveats": ["The learned potential treated Er as Y. DFT has Er with its 4f shell in the core, so the edges leave out any 4f levels.", "By our own rule, a cell is partly crystallised if its cations' strongest Bragg peak is over half a perfect crystal's. Glassy ones have 0.15 to 0.4 of it, and some lie between.", "The hybrid's gaps of these glasses can miss those of real films by about 2 eV either way. Silica's is 9.9 eV against a measured 8.9 (Afanas'ev and Stesmans, 2000), and MgO's barriers on GaN are 2.3 eV for holes and 0.1 for electrons, against a measured 1.2 and 2.8 (Supardan and colleagues, 2019)."], "against_photoemission": "This very pair wasn't compared. In the check's HfO₂ on GaN, the barrier for holes is 0.31 eV above the median of 2 series of measurements (whose values span 1.3 eV). This design may miss by another amount.", "quench_ps": 13.8, "partly_crystallised": false, "strongest_bragg_peak_of_the_cations": 0.251, "barriers_ev": {"electrons": 1.87, "holes": 1.059}, "r2scan_gap_at_one_k_point_ev": 2.369, "largest_force_left_ev_angstrom": 0.066, "structure_from_learned_potential": {"lattice_angstrom": [[9.567, 5.524, 0.0], [-9.567, 5.524, 0.0], [0.0, 0.0, 44.467]], "sites_fractional": [["Ga", 0.0028, 0.4985, 0.6308], ["Ga", 0.1719, 0.8326, 0.631], ["Ga", 0.0006, 0.9953, 0.6331], ["Ga", 0.1733, 0.3371, 0.632], ["Ga", 0.337, 0.6673, 0.6303], ["Ga", 0.3328, 0.1624, 0.6349], ["Ga", 0.5012, 0.4987, 0.6312], ["Ga", 0.6691, 0.837, 0.6286], ["Ga", 0.5021, 0.0025, 0.6279], ["Ga", 0.6682, 0.332, 0.6304], ["Ga", 0.8311, 0.6647, 0.6288], ["Ga", 0.8374, 0.167, 0.6298], ["N", 0.1691, 0.6654, 0.6167], ["N", 0.3341, 0.0023, 0.6162], ["N", 0.168, 0.1653, 0.6193], ["N", 0.3369, 0.5014, 0.6163], ["N", 0.5008, 0.8344, 0.6155], ["N", 0.4981, 0.329, 0.6176], ["N", 0.6643, 0.6654, 0.6156], ["N", 0.841, 0.0028, 0.6159], ["N", 0.6708, 0.1681, 0.6155], ["N", 0.8349, 0.4984, 0.6164], ["N", 0.0031, 0.8313, 0.6169], ["N", 0.0053, 0.3338, 0.6163], ["Ga", 0.167, 0.6666, 0.5727], ["Ga", 0.333, 0.001, 0.5725], ["Ga", 0.167, 0.1663, 0.574], ["Ga", 0.3337, 0.5001, 0.5726], ["Ga", 0.4999, 0.8331, 0.5719], ["Ga", 0.499, 0.332, 0.5733], ["Ga", 0.6657, 0.6659, 0.5721], ["Ga", 0.8353, 0.0009, 0.5724], ["Ga", 0.6676, 0.1673, 0.572], ["Ga", 0.8337, 0.4995, 0.5725], ["Ga", 0.0008, 0.8337, 0.5728], ["Ga", 0.0011, 0.3335, 0.5727], ["N", 0.0, 0.5, 0.5582], ["N", 0.1667, 0.8333, 0.5582], ["N", 0.0, 0.0, 0.5582], ["N", 0.1667, 0.3333, 0.5582], ["N", 0.3333, 0.6667, 0.5582], ["N", 0.3333, 0.1667, 0.5582], ["N", 0.5, 0.5, 0.5582], ["N", 0.6667, 0.8333, 0.5582], ["N", 0.5, 0.0, 0.5582], ["N", 0.6667, 0.3333, 0.5582], ["N", 0.8333, 0.6667, 0.5582], ["N", 0.8333, 0.1667, 0.5582], ["Ga", 0.0, 0.5, 0.5142], ["Ga", 0.1667, 0.8333, 0.5142], ["Ga", 0.0, 0.0, 0.5142], ["Ga", 0.1667, 0.3333, 0.5142], ["Ga", 0.3333, 0.6667, 0.5142], ["Ga", 0.3333, 0.1667, 0.5142], ["Ga", 0.5, 0.5, 0.5142], ["Ga", 0.6667, 0.8333, 0.5142], ["Ga", 0.5, 0.0, 0.5142], ["Ga", 0.6667, 0.3333, 0.5142], ["Ga", 0.8333, 0.6667, 0.5142], ["Ga", 0.8333, 0.1667, 0.5142], ["N", 0.1667, 0.6667, 0.4998], ["N", 0.3333, 1.0, 0.4998], ["N", 0.1667, 0.1667, 0.4998], ["N", 0.3333, 0.5, 0.4998], ["N", 0.5, 0.8333, 0.4998], ["N", 0.5, 0.3333, 0.4998], ["N", 0.6667, 0.6667, 0.4998], ["N", 0.8333, 1.0, 0.4998], ["N", 0.6667, 0.1667, 0.4998], ["N", 0.8333, 0.5, 0.4998], ["N", 0.0, 0.8333, 0.4998], ["N", 1.0, 0.3333, 0.4998], ["Ga", 0.1667, 0.6667, 0.4558], ["Ga", 0.3333, 1.0, 0.4558], ["Ga", 0.1667, 0.1667, 0.4558], ["Ga", 0.3333, 0.5, 0.4558], ["Ga", 0.5, 0.8333, 0.4558], ["Ga", 0.5, 0.3333, 0.4558], ["Ga", 0.6667, 0.6667, 0.4558], ["Ga", 0.8333, 1.0, 0.4558], ["Ga", 0.6667, 0.1667, 0.4558], ["Ga", 0.8333, 0.5, 0.4558], ["Ga", 0.0, 0.8333, 0.4558], ["Ga", 1.0, 0.3333, 0.4558], ["N", 0.0, 0.5, 0.4414], ["N", 0.1667, 0.8333, 0.4414], ["N", 0.0, 0.0, 0.4414], ["N", 0.1667, 0.3333, 0.4414], ["N", 0.3333, 0.6667, 0.4414], ["N", 0.3333, 0.1667, 0.4414], ["N", 0.5, 0.5, 0.4414], ["N", 0.6667, 0.8333, 0.4414], ["N", 0.5, 0.0, 0.4414], ["N", 0.6667, 0.3333, 0.4414], ["N", 0.8333, 0.6667, 0.4414], ["N", 0.8333, 0.1667, 0.4414], ["Ga", 0.0, 0.5, 0.3973], ["Ga", 0.1667, 0.8333, 0.3973], ["Ga", 0.0, 0.0, 0.3973], ["Ga", 0.1667, 0.3333, 0.3973], ["Ga", 0.3333, 0.6667, 0.3973], ["Ga", 0.3333, 0.1667, 0.3973], ["Ga", 0.5, 0.5, 0.3973], ["Ga", 0.6667, 0.8333, 0.3973], ["Ga", 0.5, 0.0, 0.3973], ["Ga", 0.6667, 0.3333, 0.3973], ["Ga", 0.8333, 0.6667, 0.3973], ["Ga", 0.8333, 0.1667, 0.3973], ["N", 0.1667, 0.6667, 0.383], ["N", 0.3333, 1.0, 0.383], ["N", 0.1667, 0.1667, 0.383], ["N", 0.3333, 0.5, 0.383], ["N", 0.5, 0.8333, 0.383], ["N", 0.5, 0.3333, 0.383], ["N", 0.6667, 0.6667, 0.383], ["N", 0.8333, 1.0, 0.383], ["N", 0.6667, 0.1667, 0.383], ["N", 0.8333, 0.5, 0.383], ["N", 0.0, 0.8333, 0.383], ["N", 1.0, 0.3333, 0.383], ["H", 0.3333, 1.0, 0.36], ["H", 0.1667, 0.1667, 0.36], ["H", 0.3333, 0.5, 0.36], ["H", 0.5, 0.8333, 0.36], ["H", 0.6667, 0.6667, 0.36], ["H", 0.6667, 0.1667, 0.36], ["H", 0.8333, 0.5, 0.36], ["H", 0.0, 0.8333, 0.36], ["H", 1.0, 0.3333, 0.36], ["Ga", 0.9988, 0.5028, 0.0014], ["Ga", 0.1632, 0.8317, 0.9988], ["Ga", 0.0015, 0.0016, 0.9976], ["Ga", 0.1584, 0.3278, 0.0009], ["Ga", 0.329, 0.6657, 0.0001], ["Ga", 0.3303, 0.1675, 0.0013], ["Ga", 0.4919, 0.4988, 0.9987], ["Ga", 0.6674, 0.8385, 0.0004], ["Ga", 0.4984, 0.0044, 0.0], ["Ga", 0.6632, 0.3393, 0.9981], ["Ga", 0.8246, 0.6667, 0.9974], ["Ga", 0.8333, 0.1688, 0.0076], ["N", 0.1669, 0.6704, 0.0152], ["N", 0.3308, 0.9985, 0.0144], ["N", 0.1622, 0.1628, 0.0154], ["N", 0.3272, 0.4987, 0.0141], ["N", 0.4983, 0.836, 0.0137], ["N", 0.4978, 0.3355, 0.0142], ["N", 0.6596, 0.6671, 0.0138], ["N", 0.837, 0.0029, 0.0147], ["N", 0.666, 0.1725, 0.0138], ["N", 0.8288, 0.5027, 0.0132], ["N", 0.9945, 0.8304, 0.0128], ["N", 0.9963, 0.3359, 0.0163], ["Ga", 0.1675, 0.6681, 0.0585], ["Ga", 0.3322, 0.9991, 0.0582], ["Ga", 0.1656, 0.1654, 0.0585], ["Ga", 0.3332, 0.5001, 0.058], ["Ga", 0.4995, 0.8334, 0.058], ["Ga", 0.4997, 0.3339, 0.0581], ["Ga", 0.6658, 0.666, 0.0578], ["Ga", 0.8347, 0.9988, 0.0591], ["Ga", 0.6649, 0.1677, 0.0589], ["Ga", 0.8325, 0.5008, 0.0576], ["Ga", 0.9992, 0.8326, 0.0573], ["Ga", 0.0014, 0.3353, 0.0598], ["N", 0.0, 0.5, 0.0728], ["N", 0.1667, 0.8333, 0.0728], ["N", 0.0, 0.0, 0.0728], ["N", 0.1667, 0.3333, 0.0728], ["N", 0.3333, 0.6667, 0.0728], ["N", 0.3333, 0.1667, 0.0728], ["N", 0.5, 0.5, 0.0728], ["N", 0.6667, 0.8333, 0.0728], ["N", 0.5, 0.0, 0.0728], ["N", 0.6667, 0.3333, 0.0728], ["N", 0.8333, 0.6667, 0.0728], ["N", 0.8333, 0.1667, 0.0728], ["Ga", 0.0, 0.5, 0.1168], ["Ga", 0.1667, 0.8333, 0.1168], ["Ga", 0.0, 0.0, 0.1168], ["Ga", 0.1667, 0.3333, 0.1168], ["Ga", 0.3333, 0.6667, 0.1168], ["Ga", 0.3333, 0.1667, 0.1168], ["Ga", 0.5, 0.5, 0.1168], ["Ga", 0.6667, 0.8333, 0.1168], ["Ga", 0.5, 0.0, 0.1168], ["Ga", 0.6667, 0.3333, 0.1168], ["Ga", 0.8333, 0.6667, 0.1168], ["Ga", 0.8333, 0.1667, 0.1168], ["N", 0.1667, 0.6667, 0.1312], ["N", 0.3333, 1.0, 0.1312], ["N", 0.1667, 0.1667, 0.1312], ["N", 0.3333, 0.5, 0.1312], ["N", 0.5, 0.8333, 0.1312], ["N", 0.5, 0.3333, 0.1312], ["N", 0.6667, 0.6667, 0.1312], ["N", 0.8333, 1.0, 0.1312], ["N", 0.6667, 0.1667, 0.1312], ["N", 0.8333, 0.5, 0.1312], ["N", 0.0, 0.8333, 0.1312], ["N", 1.0, 0.3333, 0.1312], ["Ga", 0.1667, 0.6667, 0.1752], ["Ga", 0.3333, 1.0, 0.1752], ["Ga", 0.1667, 0.1667, 0.1752], ["Ga", 0.3333, 0.5, 0.1752], ["Ga", 0.5, 0.8333, 0.1752], ["Ga", 0.5, 0.3333, 0.1752], ["Ga", 0.6667, 0.6667, 0.1752], ["Ga", 0.8333, 1.0, 0.1752], ["Ga", 0.6667, 0.1667, 0.1752], ["Ga", 0.8333, 0.5, 0.1752], ["Ga", 0.0, 0.8333, 0.1752], ["Ga", 1.0, 0.3333, 0.1752], ["N", 0.0, 0.5, 0.1896], ["N", 0.1667, 0.8333, 0.1896], ["N", 0.0, 0.0, 0.1896], ["N", 0.1667, 0.3333, 0.1896], ["N", 0.3333, 0.6667, 0.1896], ["N", 0.3333, 0.1667, 0.1896], ["N", 0.5, 0.5, 0.1896], ["N", 0.6667, 0.8333, 0.1896], ["N", 0.5, 0.0, 0.1896], ["N", 0.6667, 0.3333, 0.1896], ["N", 0.8333, 0.6667, 0.1896], ["N", 0.8333, 0.1667, 0.1896], ["Ga", 0.0, 0.5, 0.2336], ["Ga", 0.1667, 0.8333, 0.2336], ["Ga", 0.0, 0.0, 0.2336], ["Ga", 0.1667, 0.3333, 0.2336], ["Ga", 0.3333, 0.6667, 0.2336], ["Ga", 0.3333, 0.1667, 0.2336], ["Ga", 0.5, 0.5, 0.2336], ["Ga", 0.6667, 0.8333, 0.2336], ["Ga", 0.5, 0.0, 0.2336], ["Ga", 0.6667, 0.3333, 0.2336], ["Ga", 0.8333, 0.6667, 0.2336], ["Ga", 0.8333, 0.1667, 0.2336], ["N", 0.1667, 0.6667, 0.248], ["N", 0.3333, 1.0, 0.248], ["N", 0.1667, 0.1667, 0.248], ["N", 0.3333, 0.5, 0.248], ["N", 0.5, 0.8333, 0.248], ["N", 0.5, 0.3333, 0.248], ["N", 0.6667, 0.6667, 0.248], ["N", 0.8333, 1.0, 0.248], ["N", 0.6667, 0.1667, 0.248], ["N", 0.8333, 0.5, 0.248], ["N", 0.0, 0.8333, 0.248], ["N", 1.0, 0.3333, 0.248], ["H", 0.3333, 1.0, 0.271], ["H", 0.1667, 0.1667, 0.271], ["H", 0.3333, 0.5, 0.271], ["H", 0.5, 0.8333, 0.271], ["H", 0.6667, 0.6667, 0.271], ["H", 0.6667, 0.1667, 0.271], ["H", 0.8333, 0.5, 0.271], ["H", 0.0, 0.8333, 0.271], ["H", 1.0, 0.3333, 0.271], ["O", 0.66, 0.3243, 0.6726], ["O", 0.0203, 0.8994, 0.9005], ["Hf", 0.0174, 0.3367, 0.6976], ["O", 0.9819, 0.589, 0.9042], ["Hf", 0.8099, 0.8374, 0.9292], ["O", 0.734, 0.969, 0.8415], ["O", 0.154, 0.4969, 0.9049], ["Hf", 0.2092, 0.389, 0.8196], ["O", 0.6746, 0.4655, 0.7277], ["O", 0.9733, 0.8994, 0.783], ["Hf", 0.1855, 0.0066, 0.934], ["O", 0.1877, 0.5812, 0.7935], ["O", 0.3244, 0.8099, 0.9096], ["O", 0.5875, 0.9646, 0.7213], ["Hf", 0.3932, 0.2632, 0.8758], ["O", 0.8094, 0.9076, 0.7334], ["O", 0.8394, 0.1875, 0.6711], ["O", 0.1495, 0.814, 0.8599], ["O", 0.0282, 0.5192, 0.9619], ["Er", 0.1729, 0.656, 0.7493], ["Hf", 0.0488, 0.0954, 0.8769], ["O", 0.0143, 0.0148, 0.836], ["O", 0.7055, 0.7046, 0.7778], ["O", 0.5263, 0.0259, 0.9585], ["Hf", 0.9698, 0.5093, 0.8093], ["O", 0.7677, 0.5073, 0.7904], ["Hf", 0.4984, 0.8474, 0.9351], ["O", 0.6897, 0.8813, 0.9599], ["O", 0.3921, 0.7138, 0.7306], ["Hf", 0.1551, 0.9606, 0.7019], ["O", 0.2271, 0.2785, 0.8527], ["O", 0.7768, 0.6612, 0.9563], ["O", 0.3822, 0.0816, 0.9044], ["O", 0.447, 0.4606, 0.8962], ["Hf", 0.9762, 0.071, 0.757], ["O", 0.6467, 0.3466, 0.956], ["Hf", 0.3686, 0.935, 0.8699], ["O", 0.9041, 0.526, 0.8503], ["O", 0.9978, 0.4896, 0.6724], ["Hf", 0.7055, 0.3344, 0.7581], ["O", 0.1863, 0.3689, 0.6733], ["O", 0.2662, 0.0869, 0.792], ["O", 0.5522, 0.0834, 0.8433], ["Hf", 0.9671, 0.4117, 0.8796], ["O", 0.122, 0.291, 0.962], ["Er", 0.2581, 0.3969, 0.9284], ["O", 0.5984, 0.1418, 0.784], ["O", 0.8445, 0.9816, 0.8969], ["Hf", 0.3661, 0.7404, 0.8151], ["O", 0.9441, 0.5553, 0.7475], ["Hf", 0.1486, 0.6477, 0.9318], ["O", 0.5452, 0.1963, 0.7243], ["Hf", 0.5893, 0.1859, 0.9245], ["O", 0.6974, 0.8659, 0.6685], ["O", 0.0515, 0.7197, 0.7921], ["O", 0.8195, 0.2452, 0.8471], ["Hf", 0.7333, 0.1256, 0.8115], ["O", 0.1647, 0.8316, 0.9559], ["O", 0.7568, 0.6628, 0.8989], ["Er", 0.5202, 0.6593, 0.8704], ["O", 0.2552, 0.8675, 0.7264], ["O", 0.1589, 0.086, 0.7363], ["Hf", 0.8886, 0.7008, 0.7645], ["O", 0.3608, 0.5675, 0.8351], ["O", 0.578, 0.0076, 0.9024], ["O", 0.2098, 0.8483, 0.6719], ["O", 0.5234, 0.8128, 0.788], ["O", 0.9125, 0.765, 0.8342], ["Hf", 0.3047, 0.2544, 0.7646], ["Hf", 0.4522, 0.1466, 0.8126], ["O", 0.8199, 0.3153, 0.7213], ["O", 0.3363, 0.6776, 0.9576], ["O", 0.9562, 0.7761, 0.721], ["O", 0.5089, 0.3406, 0.8358], ["O", 0.4708, 0.4821, 0.9567], ["O", 0.8141, 0.0236, 0.7867], ["O", 0.5111, 0.3099, 0.7776], ["Hf", 0.7916, 0.8024, 0.6946], ["O", 0.9958, 0.9679, 0.9559], ["Er", 0.8622, 0.5339, 0.6997], ["O", 0.1724, 0.4858, 0.7229], ["Hf", 0.5027, 0.329, 0.6997], ["O", 0.2141, 0.1836, 0.9063], ["O", 0.3257, 0.1482, 0.6784], ["Hf", 0.8091, 0.861, 0.8165], ["O", 0.1268, 0.2411, 0.7829], ["Hf", 0.3883, 0.8517, 0.6977], ["O", 0.3059, 0.0784, 0.8499], ["O", 0.3594, 0.6817, 0.6725], ["Hf", 0.9425, 0.7068, 0.8751], ["Hf", 0.127, 0.9089, 0.819], ["O", 0.8033, 0.653, 0.6699], ["O", 0.7826, 0.2645, 0.9057], ["Hf", 0.5823, 0.5055, 0.8037], ["Hf", 0.76, 0.0938, 0.8791], ["O", 0.5792, 0.3358, 0.9002], ["O", 0.9986, 0.9548, 0.6749], ["O", 0.8565, 0.3226, 0.7887], ["O", 0.5901, 0.7572, 0.9137], ["O", 0.5101, 0.0131, 0.6696], ["O", 0.3197, 0.8988, 0.8148], ["O", 0.9837, 0.2301, 0.8836], ["O", 0.4784, 0.4725, 0.6726], ["O", 0.3825, 0.4394, 0.7894], ["Hf", 0.3673, 0.5376, 0.703], ["Hf", 0.6042, 0.8159, 0.7472], ["O", 0.3149, 0.1479, 0.9609], ["O", 0.0696, 0.4365, 0.8383], ["O", 0.588, 0.675, 0.7157], ["O", 0.6476, 0.6674, 0.8334], ["Hf", 0.6708, 0.1486, 0.6978], ["Hf", 0.6208, 0.4983, 0.9287], ["O", 0.9705, 0.1848, 0.7254], ["O", 0.3731, 0.371, 0.7257], ["O", 0.4372, 0.8039, 0.8567]]}, "structure_after_r2scan": {"lattice_angstrom": [[9.567, 5.524, 0.0], [-9.567, 5.524, 0.0], [0.0, 0.0, 44.467]], "sites_fractional": [["Ga", 0.0013, 0.4975, 0.6314], ["Ga", 0.1709, 0.8318, 0.6311], ["Ga", 0.9993, 0.9938, 0.6333], ["Ga", 0.1713, 0.3356, 0.6322], ["Ga", 0.3362, 0.6661, 0.6305], ["Ga", 0.3315, 0.1612, 0.6351], ["Ga", 0.4998, 0.4976, 0.6314], ["Ga", 0.6681, 0.8355, 0.6287], ["Ga", 0.5005, 0.001, 0.6282], ["Ga", 0.6671, 0.3312, 0.6306], ["Ga", 0.8301, 0.6634, 0.6294], ["Ga", 0.8361, 0.1658, 0.6301], ["N", 0.1681, 0.6643, 0.617], ["N", 0.3332, 0.0014, 0.6163], ["N", 0.1668, 0.1641, 0.6193], ["N", 0.3355, 0.5001, 0.6165], ["N", 0.4998, 0.8334, 0.6156], ["N", 0.4972, 0.3281, 0.6178], ["N", 0.6636, 0.6642, 0.6158], ["N", 0.84, 0.0018, 0.6161], ["N", 0.6695, 0.1669, 0.6158], ["N", 0.834, 0.4975, 0.6166], ["N", 0.0017, 0.83, 0.617], ["N", 0.0039, 0.333, 0.6166], ["Ga", 0.1667, 0.6664, 0.5729], ["Ga", 0.3329, 0.001, 0.5727], ["Ga", 0.1668, 0.1661, 0.5741], ["Ga", 0.3336, 0.4999, 0.5728], ["Ga", 0.4997, 0.833, 0.572], ["Ga", 0.4988, 0.3319, 0.5734], ["Ga", 0.6657, 0.6657, 0.5723], ["Ga", 0.8353, 0.0009, 0.5725], ["Ga", 0.6675, 0.1672, 0.5722], ["Ga", 0.8336, 0.4995, 0.5727], ["Ga", 0.0005, 0.8334, 0.573], ["Ga", 0.001, 0.3336, 0.5729], ["N", 0.0, 0.5, 0.5582], ["N", 0.1667, 0.8333, 0.5582], ["N", 0.0, 0.0, 0.5582], ["N", 0.1667, 0.3333, 0.5582], ["N", 0.3333, 0.6667, 0.5582], ["N", 0.3333, 0.1667, 0.5582], ["N", 0.5, 0.5, 0.5582], ["N", 0.6667, 0.8333, 0.5582], ["N", 0.5, 0.0, 0.5582], ["N", 0.6667, 0.3333, 0.5582], ["N", 0.8333, 0.6667, 0.5582], ["N", 0.8333, 0.1667, 0.5582], ["Ga", 0.0, 0.5, 0.5142], ["Ga", 0.1667, 0.8333, 0.5142], ["Ga", 0.0, 0.0, 0.5142], ["Ga", 0.1667, 0.3333, 0.5142], ["Ga", 0.3333, 0.6667, 0.5142], ["Ga", 0.3333, 0.1667, 0.5142], ["Ga", 0.5, 0.5, 0.5142], ["Ga", 0.6667, 0.8333, 0.5142], ["Ga", 0.5, 0.0, 0.5142], ["Ga", 0.6667, 0.3333, 0.5142], ["Ga", 0.8333, 0.6667, 0.5142], ["Ga", 0.8333, 0.1667, 0.5142], ["N", 0.1667, 0.6667, 0.4998], ["N", 0.3333, 1.0, 0.4998], ["N", 0.1667, 0.1667, 0.4998], ["N", 0.3333, 0.5, 0.4998], ["N", 0.5, 0.8333, 0.4998], ["N", 0.5, 0.3333, 0.4998], ["N", 0.6667, 0.6667, 0.4998], ["N", 0.8333, 1.0, 0.4998], ["N", 0.6667, 0.1667, 0.4998], ["N", 0.8333, 0.5, 0.4998], ["N", 0.0, 0.8333, 0.4998], ["N", 1.0, 0.3333, 0.4998], ["Ga", 0.1667, 0.6667, 0.4558], ["Ga", 0.3333, 1.0, 0.4558], ["Ga", 0.1667, 0.1667, 0.4558], ["Ga", 0.3333, 0.5, 0.4558], ["Ga", 0.5, 0.8333, 0.4558], ["Ga", 0.5, 0.3333, 0.4558], ["Ga", 0.6667, 0.6667, 0.4558], ["Ga", 0.8333, 1.0, 0.4558], ["Ga", 0.6667, 0.1667, 0.4558], ["Ga", 0.8333, 0.5, 0.4558], ["Ga", 0.0, 0.8333, 0.4558], ["Ga", 1.0, 0.3333, 0.4558], ["N", 0.0, 0.5, 0.4414], ["N", 0.1667, 0.8333, 0.4414], ["N", 0.0, 0.0, 0.4414], ["N", 0.1667, 0.3333, 0.4414], ["N", 0.3333, 0.6667, 0.4414], ["N", 0.3333, 0.1667, 0.4414], ["N", 0.5, 0.5, 0.4414], ["N", 0.6667, 0.8333, 0.4414], ["N", 0.5, 0.0, 0.4414], ["N", 0.6667, 0.3333, 0.4414], ["N", 0.8333, 0.6667, 0.4414], ["N", 0.8333, 0.1667, 0.4414], ["Ga", 0.0, 0.5, 0.3973], ["Ga", 0.1667, 0.8333, 0.3973], ["Ga", 0.0, 0.0, 0.3973], ["Ga", 0.1667, 0.3333, 0.3973], ["Ga", 0.3333, 0.6667, 0.3973], ["Ga", 0.3333, 0.1667, 0.3973], ["Ga", 0.5, 0.5, 0.3973], ["Ga", 0.6667, 0.8333, 0.3973], ["Ga", 0.5, 0.0, 0.3973], ["Ga", 0.6667, 0.3333, 0.3973], ["Ga", 0.8333, 0.6667, 0.3973], ["Ga", 0.8333, 0.1667, 0.3973], ["N", 0.1667, 0.6667, 0.383], ["N", 0.3333, 1.0, 0.383], ["N", 0.1667, 0.1667, 0.383], ["N", 0.3333, 0.5, 0.383], ["N", 0.5, 0.8333, 0.383], ["N", 0.5, 0.3333, 0.383], ["N", 0.6667, 0.6667, 0.383], ["N", 0.8333, 1.0, 0.383], ["N", 0.6667, 0.1667, 0.383], ["N", 0.8333, 0.5, 0.383], ["N", 0.0, 0.8333, 0.383], ["N", 1.0, 0.3333, 0.383], ["H", 0.3333, 1.0, 0.36], ["H", 0.1667, 0.1667, 0.36], ["H", 0.3333, 0.5, 0.36], ["H", 0.5, 0.8333, 0.36], ["H", 0.6667, 0.6667, 0.36], ["H", 0.6667, 0.1667, 0.36], ["H", 0.8333, 0.5, 0.36], ["H", 0.0, 0.8333, 0.36], ["H", 1.0, 0.3333, 0.36], ["Ga", 0.0004, 0.5031, 0.0013], ["Ga", 0.1654, 0.8318, 0.9988], ["Ga", 0.004, 0.0014, 0.9973], ["Ga", 0.1608, 0.3287, 0.0005], ["Ga", 0.3318, 0.6665, 0.0003], ["Ga", 0.3319, 0.1675, 0.0011], ["Ga", 0.4933, 0.4985, 0.9982], ["Ga", 0.669, 0.8384, 0.0004], ["Ga", 0.5006, 0.0045, 0.9999], ["Ga", 0.6651, 0.3393, 0.9981], ["Ga", 0.8261, 0.6665, 0.9977], ["Ga", 0.8356, 0.1694, 0.0069], ["N", 0.1691, 0.6706, 0.0152], ["N", 0.3329, 0.9989, 0.0143], ["N", 0.1639, 0.1632, 0.0152], ["N", 0.3296, 0.4991, 0.014], ["N", 0.5009, 0.8369, 0.0139], ["N", 0.4994, 0.3357, 0.0141], ["N", 0.6607, 0.6669, 0.0138], ["N", 0.8389, 0.0032, 0.0145], ["N", 0.6681, 0.1728, 0.0138], ["N", 0.8305, 0.5029, 0.0134], ["N", 0.9966, 0.8306, 0.0129], ["N", 0.9985, 0.3363, 0.0161], ["Ga", 0.1677, 0.6682, 0.0584], ["Ga", 0.3325, 0.9992, 0.0581], ["Ga", 0.1658, 0.1655, 0.0583], ["Ga", 0.3334, 0.5, 0.0579], ["Ga", 0.4998, 0.8335, 0.058], ["Ga", 0.4999, 0.3341, 0.0579], ["Ga", 0.6656, 0.6658, 0.0577], ["Ga", 0.835, 0.999, 0.0589], ["Ga", 0.6654, 0.1679, 0.0587], ["Ga", 0.8326, 0.5008, 0.0576], ["Ga", 0.9995, 0.8326, 0.0572], ["Ga", 0.0016, 0.3353, 0.0596], ["N", 0.0, 0.5, 0.0728], ["N", 0.1667, 0.8333, 0.0728], ["N", 0.0, 0.0, 0.0728], ["N", 0.1667, 0.3333, 0.0728], ["N", 0.3333, 0.6667, 0.0728], ["N", 0.3333, 0.1667, 0.0728], ["N", 0.5, 0.5, 0.0728], ["N", 0.6667, 0.8333, 0.0728], ["N", 0.5, 0.0, 0.0728], ["N", 0.6667, 0.3333, 0.0728], ["N", 0.8333, 0.6667, 0.0728], ["N", 0.8333, 0.1667, 0.0728], ["Ga", 0.0, 0.5, 0.1168], ["Ga", 0.1667, 0.8333, 0.1168], ["Ga", 0.0, 0.0, 0.1168], ["Ga", 0.1667, 0.3333, 0.1168], ["Ga", 0.3333, 0.6667, 0.1168], ["Ga", 0.3333, 0.1667, 0.1168], ["Ga", 0.5, 0.5, 0.1168], ["Ga", 0.6667, 0.8333, 0.1168], ["Ga", 0.5, 0.0, 0.1168], ["Ga", 0.6667, 0.3333, 0.1168], ["Ga", 0.8333, 0.6667, 0.1168], ["Ga", 0.8333, 0.1667, 0.1168], ["N", 0.1667, 0.6667, 0.1312], ["N", 0.3333, 1.0, 0.1312], ["N", 0.1667, 0.1667, 0.1312], ["N", 0.3333, 0.5, 0.1312], ["N", 0.5, 0.8333, 0.1312], ["N", 0.5, 0.3333, 0.1312], ["N", 0.6667, 0.6667, 0.1312], ["N", 0.8333, 1.0, 0.1312], ["N", 0.6667, 0.1667, 0.1312], ["N", 0.8333, 0.5, 0.1312], ["N", 0.0, 0.8333, 0.1312], ["N", 1.0, 0.3333, 0.1312], ["Ga", 0.1667, 0.6667, 0.1752], ["Ga", 0.3333, 1.0, 0.1752], ["Ga", 0.1667, 0.1667, 0.1752], ["Ga", 0.3333, 0.5, 0.1752], ["Ga", 0.5, 0.8333, 0.1752], ["Ga", 0.5, 0.3333, 0.1752], ["Ga", 0.6667, 0.6667, 0.1752], ["Ga", 0.8333, 1.0, 0.1752], ["Ga", 0.6667, 0.1667, 0.1752], ["Ga", 0.8333, 0.5, 0.1752], ["Ga", 0.0, 0.8333, 0.1752], ["Ga", 1.0, 0.3333, 0.1752], ["N", 0.0, 0.5, 0.1896], ["N", 0.1667, 0.8333, 0.1896], ["N", 0.0, 0.0, 0.1896], ["N", 0.1667, 0.3333, 0.1896], ["N", 0.3333, 0.6667, 0.1896], ["N", 0.3333, 0.1667, 0.1896], ["N", 0.5, 0.5, 0.1896], ["N", 0.6667, 0.8333, 0.1896], ["N", 0.5, 0.0, 0.1896], ["N", 0.6667, 0.3333, 0.1896], ["N", 0.8333, 0.6667, 0.1896], ["N", 0.8333, 0.1667, 0.1896], ["Ga", 0.0, 0.5, 0.2336], ["Ga", 0.1667, 0.8333, 0.2336], ["Ga", 0.0, 0.0, 0.2336], ["Ga", 0.1667, 0.3333, 0.2336], ["Ga", 0.3333, 0.6667, 0.2336], ["Ga", 0.3333, 0.1667, 0.2336], ["Ga", 0.5, 0.5, 0.2336], ["Ga", 0.6667, 0.8333, 0.2336], ["Ga", 0.5, 0.0, 0.2336], ["Ga", 0.6667, 0.3333, 0.2336], ["Ga", 0.8333, 0.6667, 0.2336], ["Ga", 0.8333, 0.1667, 0.2336], ["N", 0.1667, 0.6667, 0.248], ["N", 0.3333, 1.0, 0.248], ["N", 0.1667, 0.1667, 0.248], ["N", 0.3333, 0.5, 0.248], ["N", 0.5, 0.8333, 0.248], ["N", 0.5, 0.3333, 0.248], ["N", 0.6667, 0.6667, 0.248], ["N", 0.8333, 1.0, 0.248], ["N", 0.6667, 0.1667, 0.248], ["N", 0.8333, 0.5, 0.248], ["N", 0.0, 0.8333, 0.248], ["N", 1.0, 0.3333, 0.248], ["H", 0.3333, 1.0, 0.271], ["H", 0.1667, 0.1667, 0.271], ["H", 0.3333, 0.5, 0.271], ["H", 0.5, 0.8333, 0.271], ["H", 0.6667, 0.6667, 0.271], ["H", 0.6667, 0.1667, 0.271], ["H", 0.8333, 0.5, 0.271], ["H", 0.0, 0.8333, 0.271], ["H", 1.0, 0.3333, 0.271], ["O", 0.6579, 0.3228, 0.6727], ["O", 0.0326, 0.8995, 0.8999], ["Hf", 0.0132, 0.3335, 0.6983], ["O", 0.9927, 0.5891, 0.9038], ["Hf", 0.8127, 0.8346, 0.9296], ["O", 0.7335, 0.9631, 0.8426], ["O", 0.1614, 0.4922, 0.9059], ["Hf", 0.2109, 0.3849, 0.8199], ["O", 0.6723, 0.4608, 0.7279], ["O", 0.9723, 0.8942, 0.7831], ["Hf", 0.1921, 0.0029, 0.9336], ["O", 0.1877, 0.5767, 0.7937], ["O", 0.3271, 0.8087, 0.9097], ["O", 0.5835, 0.9601, 0.7214], ["Hf", 0.3996, 0.2611, 0.8753], ["O", 0.8062, 0.9064, 0.7336], ["O", 0.8359, 0.1833, 0.6715], ["O", 0.1527, 0.8089, 0.8589], ["O", 0.0271, 0.519, 0.9619], ["Er", 0.1705, 0.65, 0.7499], ["Hf", 0.0564, 0.0923, 0.8768], ["O", 0.0158, 0.0098, 0.8362], ["O", 0.7045, 0.6996, 0.7782], ["O", 0.532, 0.0252, 0.9586], ["Hf", 0.9703, 0.5043, 0.8102], ["O", 0.7674, 0.5032, 0.7902], ["Hf", 0.5028, 0.8466, 0.9346], ["O", 0.6922, 0.8792, 0.9599], ["O", 0.3882, 0.7098, 0.7311], ["Hf", 0.149, 0.954, 0.7023], ["O", 0.2315, 0.275, 0.8527], ["O", 0.7768, 0.6583, 0.9569], ["O", 0.3874, 0.0792, 0.9044], ["O", 0.4526, 0.4604, 0.8957], ["Hf", 0.975, 0.0675, 0.7576], ["O", 0.6489, 0.345, 0.9561], ["Hf", 0.3709, 0.9319, 0.8698], ["O", 0.904, 0.5197, 0.851], ["O", 0.9916, 0.4863, 0.6728], ["Hf", 0.7038, 0.3295, 0.7584], ["O", 0.1812, 0.3654, 0.6735], ["O", 0.2647, 0.0826, 0.7921], ["O", 0.5527, 0.0793, 0.8425], ["Hf", 0.9719, 0.4074, 0.8803], ["O", 0.1262, 0.2949, 0.9617], ["Er", 0.2617, 0.3871, 0.9273], ["O", 0.5995, 0.1376, 0.7838], ["O", 0.8533, 0.9787, 0.8975], ["Hf", 0.3651, 0.736, 0.8152], ["O", 0.9456, 0.5543, 0.7465], ["Hf", 0.1547, 0.6432, 0.932], ["O", 0.5395, 0.191, 0.7242], ["Hf", 0.5949, 0.185, 0.9245], ["O", 0.6929, 0.859, 0.6686], ["O", 0.0507, 0.7132, 0.7921], ["O", 0.8239, 0.2389, 0.848], ["Hf", 0.7316, 0.1206, 0.8126], ["O", 0.1706, 0.8308, 0.9563], ["O", 0.7651, 0.6618, 0.8997], ["Er", 0.5186, 0.6562, 0.8701], ["O", 0.2477, 0.8579, 0.7268], ["O", 0.1568, 0.0815, 0.7365], ["Hf", 0.8881, 0.6963, 0.7648], ["O", 0.3617, 0.5637, 0.8355], ["O", 0.5832, 0.0067, 0.9023], ["O", 0.2069, 0.8457, 0.672], ["O", 0.524, 0.8086, 0.7887], ["O", 0.9125, 0.7598, 0.8343], ["Hf", 0.3034, 0.2503, 0.7647], ["Hf", 0.4515, 0.1406, 0.8119], ["O", 0.816, 0.3113, 0.7214], ["O", 0.3427, 0.6808, 0.9582], ["O", 0.9514, 0.7722, 0.721], ["O", 0.5126, 0.3367, 0.8357], ["O", 0.4706, 0.4787, 0.9564], ["O", 0.815, 0.0205, 0.7879], ["O", 0.5098, 0.3051, 0.7775], ["Hf", 0.787, 0.7976, 0.6951], ["O", 0.9993, 0.9654, 0.9558], ["Er", 0.8578, 0.5295, 0.7003], ["O", 0.1686, 0.4839, 0.7231], ["Hf", 0.5003, 0.3262, 0.6998], ["O", 0.2211, 0.1829, 0.9064], ["O", 0.3236, 0.1458, 0.6783], ["Hf", 0.8087, 0.8561, 0.8172], ["O", 0.127, 0.2371, 0.7833], ["Hf", 0.3839, 0.8469, 0.6982], ["O", 0.3084, 0.0749, 0.85], ["O", 0.3571, 0.6788, 0.6726], ["Hf", 0.9477, 0.7035, 0.875], ["Hf", 0.1274, 0.9039, 0.8184], ["O", 0.8015, 0.6487, 0.6704], ["O", 0.7889, 0.2619, 0.9064], ["Hf", 0.5836, 0.5024, 0.8039], ["Hf", 0.7684, 0.0896, 0.8801], ["O", 0.5843, 0.3343, 0.9003], ["O", 0.9953, 0.9517, 0.675], ["O", 0.8547, 0.3194, 0.7897], ["O", 0.5938, 0.7552, 0.9131], ["O", 0.5062, 0.0086, 0.6698], ["O", 0.3216, 0.8962, 0.814], ["O", 0.9911, 0.2272, 0.8843], ["O", 0.4748, 0.4697, 0.6726], ["O", 0.3827, 0.4341, 0.7901], ["Hf", 0.3632, 0.5333, 0.7034], ["Hf", 0.6014, 0.8125, 0.7474], ["O", 0.3168, 0.1465, 0.9608], ["O", 0.072, 0.4328, 0.8389], ["O", 0.5849, 0.6709, 0.7161], ["O", 0.647, 0.6621, 0.8342], ["Hf", 0.666, 0.1443, 0.6979], ["Hf", 0.6231, 0.4969, 0.9284], ["O", 0.9703, 0.1848, 0.7267], ["O", 0.3706, 0.3682, 0.726], ["O", 0.4365, 0.7987, 0.8569]]}, "definitions": "The barrier for holes is the channel's valence edge less the insulator's, and that for electrons is the insulator's conduction edge less the channel's. By our own rule, the glass's valence edge passes over one filled level for every 20 anions, which in oxides usually puts it 0.2 to 0.7 eV under the highest, and with nitrogen can put it further. Its conduction edge passes over up to as many empty levels that are spread over fewer than ten atoms.", "run_times": ["r²SCAN and HSE06 on the channel's crystal in our DFT code (4 atoms): 11 s on 16 vCPUs (Intel Xeon).", "melt, quench and vibrations of the glass with PET-MAD, 6 runs (103 atoms): 1,896 to 2,025 s each on 4 vCPUs (AMD EPYC).", "r²SCAN relaxation of the glass in our DFT code, 6 runs (103 atoms): 362 to 1,810 s each on 16 vCPUs (Intel Xeon).", "levels of the glass in our DFT code, once with HSE06 and twice with dielectric-dependent PBE0, 6 runs (103 atoms): 726 to 2,652 s each on 16 vCPUs (Intel Xeon).", "melt and quench of the insulator on the channel with PET-MAD, 10 runs (283 atoms): 1,047 to 1,320 s each on 16 vCPUs (AMD EPYC, Intel Xeon).", "r²SCAN relaxation of the stack in our DFT code, 10 runs (373 atoms): 425 to 1,900 s each on 16 vCPUs (AMD EPYC, Intel Xeon)."]}